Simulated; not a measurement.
{"formula": "Eu3Sb5O12", "space_group": "I-43m", "property": "Mössbauer parameters", "of": {"nucleus": "121Sb"}, "method": {"name": "r²SCAN", "program": "dft", "known_error": "In our tests its isomer shifts missed 16 measured ones by 0.5 mm/s on average, and its quadrupole couplings missed 83 measured ones of various elements, three of them Sb's, by 10% in the median."}, "notes": ["The parameters are for atoms at rest. Velocities are for the γ ray of 37.13 keV. The coupling is eQVzz, for the ground level's tabulated quadrupole moment Q of −543 mb (Stone, IAEA, INDC(NDS)-0833, 2021). A site's number counts its element's sites in the structure's order.", "The hyperfine field rests on the calculated magnetic order, leaves out its orbital and dipolar parts, and isn't given as a value. At Sb in Pd₂MnSb it was 15% too large (Phys. Rev. C 13, OSTI 7362589).", "The isomer shift is against InSb, from the density at the nucleus by a straight line that is fitted to the measured shifts of 16 sites. In our tests that line put InSb itself at +0.47 mm/s, and not at zero. How well it ranks similar crystals hasn't been tested.", "Spin–orbit coupling is left out, which can move the gradients at and beside Eu and Sb. In our tests it moved some heavy elements' by next to nothing, and Bi's in Bi₂Se₃ by over half.", "The gradients are those of the magnetic state, whose order, uneven filling of the orbitals or slight distortion can give a site a gradient or an asymmetry that the structure's symmetry forbids.", "The remaining notes are on the crystal's structure and ground state.", "r²SCAN puts Eu's filled 4f levels too high, which narrows the gap of a compound of divalent Eu or closes it, and its volume can be 5% too small. It also binds trivalent Eu too weakly, by about 0.6 eV for each Eu atom beyond its usual error, in our test against measurement.", "Beside the open 4f shell of trivalent Ce, Eu or Yb, the gap in r²SCAN usually opens at the 4f levels, and was 4 to 8 times too narrow in our tests on five oxides.", "r²SCAN can choose the wrong magnetic order, or give one to a crystal that really has none."], "caution": "The crystal's structure or ground state is in some doubt; see the notes after the results.", "structure": {"cell": {"a": 10.908}, "sites": [["Eu", "12d", 0.25, 0.5, 0], ["Sb", "8c", 0.245, 0.245, 0.245], ["Sb", "12e", 0.2801, 0, 0], ["O", "24g", 0.0995, 0.0995, 0.392], ["O", "24g", 0.1381, 0.1381, 0.664]], "relaxed_in": "r²SCAN", "starting_structure": "a calculated one from the Materials Project"}, "values": {"sites": {"Sb1": {"isomer_shift_mm_per_s": -3.54, "quadrupole_coupling_mm_per_s": 13.64, "Vzz_1e21_V_per_m2": -31.1, "asymmetry": 0, "Vzz_axis": "along ⟨111⟩", "contact_hyperfine_field_T": null}, "Sb2": {"isomer_shift_mm_per_s": -2.38, "quadrupole_coupling_mm_per_s": 16.86, "Vzz_1e21_V_per_m2": -38.5, "asymmetry": 0.57, "Vzz_axis": "along ⟨100⟩", "contact_hyperfine_field_T": null}}, "mean_isomer_shift_mm_per_s": -2.84}, "ground_state": {"method": "r²SCAN", "program": "dft", "energy_above_hull_meV_per_atom": 14, "magnetic_order": "ferromagnetic", "kind_of_order_is_decided_in_this_method": false}, "notes_on_the_results": {"notes": ["At Sb1 the calculation gives a contact hyperfine field of −8.3 T, counted as positive along the crystal's net spin moment.", "At Sb2 the calculation gives a contact hyperfine field of −2.5 T, counted as positive along the crystal's net spin moment.", "By Löwdin's projections, Sb1's valence shell holds 1.63 s and 1.92 p electrons, of which the p orbital along the axis of Vzz holds 0.86 electrons, and the two across it 0.53 each on average; Sb2's valence shell holds 1.61 s and 1.99 p electrons, of which the p orbital along the axis of Vzz holds 0.92 electrons, and the two across it 0.54 each on average. These counts move charge from anions to cations, so they compare only between sites with like neighbours, and to about 0.03 electron. In our tests such counts followed large changes of a gradient, but not always those of about 10%. In a few test crystals an s electron was worth about −19 mm/s of shift, and a p electron +1.", "The remaining notes are on the crystal's structure and ground state.", "Its Eu has a moment of about 6 μB, which marks it as trivalent, or nearly so. The real trivalent ion has no moment in its ground state, since its orbital moment, which is left out here, cancels its spin. r²SCAN also puts its one empty majority-spin 4f level at or just above the Fermi level, which closes any real gap or makes it far too narrow.", "The magnetic order is undecided, since the lowest states are too close to rank with confidence.", "The ground state's band edges weren't searched for again with spin–orbit coupling, so its gap with that may be too wide."]}, "run_times": {"this_property": ["r²SCAN single point with electric field gradients (40 atoms, 4×4×4 k-mesh, spin-polarised): 90 s on 16 vCPUs (AMD EPYC).", "r²SCAN single point (40 atoms, 4×4×4 k-mesh, spin-polarised): 2.1 min on 16 vCPUs (AMD EPYC).", "Together these used 57 vCPU-minutes."]}}